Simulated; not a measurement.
{"material": "ZrO2 with N on 1.56% of the anion sites and H on 1.56% of the anion sites, stress-free", "wanted": "its permittivity, stiffness and piezoelectric constants", "series": ["Fluorite oxides with 1 N on anion sites and 1 H on anion sites, in a cell of 32 formula units, stress-free: the host changes", "ZrO2 with 1 N on anion sites and 1 X on anion sites, in a cell of 32 formula units, stress-free: the element X changes", "ZrO2 with n N on anion sites and n H on anion sites, in a cell of 32 formula units, stress-free: the number n changes"], "method": "Plane-wave PAW DFT in our DFT code, at 0 K, in a neutral periodic cell of 32 formula units, Zr32O62NH, with a smooth cutoff centred at 570 eV (510 in HSE06). Structures were searched with the learned potential PET-MAD, and relaxed on the forces of r²SCAN+rVV10. Vacancies and guest anions are on the lowest sites that a search of each stress-free phase found. The search for the tetragonal phase leans against forms in which Hf and Zr lose their eighth bond, so such a form can lie lower. The cell's edges are relaxed and its angles held, but for the monoclinic one. Values in r²SCAN, PBEsol, LDA and HSE06 are each relaxed again in that functional, on its own lattice. Gaps are between the last filled and the first empty level on four k-points that include Γ, after a search for lower electronic states. Optical permittivities and Born charges are by perturbation theory, on k-points that our DFT code refines. The ions' harmonic response, the stiffness and the Berry phases are by finite differences on the k-point (¼, ¼, ¼), and in HSE06 on those four points.", "definitions": "Permittivities are relative and at fixed strain, stiffnesses are at fixed field, and piezoelectric constants are the proper ones. All are those of one domain, with no part from moving walls, hopping defects or a change of phase. Axes 1, 2 and 3 are x, y and z, which lie along or near each cell's a, b and c. In the polar phase a is the long axis, and c points along the polarisation as counted from the fluorite structure. The tetragonal phase has a cell like the fluorite's, and its fourfold axis is that of its largest shift, which is usually a. d33f is along c, with the plane across it clamped. A mean is a third of the trace. The effective polar frequency is that at which one vibration with all the Born charges' strength would give the ions' part of the permittivity. The shifts are means along axis 3, for a field or a strain along it, and linearity is tested only there. Coordinations are Hoppe's effective ones.", "known_errors": ["Mean errors of r²SCAN+rVV10 against measurements at room temperature, with marks that were set beforehand: monoclinic and polar fluorites' static permittivity, 17% on 4 values (mark 25%); bulk yttria-stabilised zirconia's static permittivity, 21% on 4 values (mark 20%) and 44% on 1 change with doping, which misses; doped tetragonal and cubic films' static permittivity, 41% on 6 values (mark 25%), which misses; yttria-stabilised zirconia's optical permittivity, 9% on 1 value (mark 10%).", "For HfO2 and its alloys alone, the sizes were off by these amounts: static permittivity −31 to +145% (8 values).", "For ZrO2 and its alloys alone, the sizes were off by these amounts: static permittivity −11 to +27% (6 values); optical permittivity +9% (1 value).", "Laboratories differ by up to about half on these permittivities. Stiffnesses, piezoelectric constants, strained films and uncompensated vacancies weren't checked against measurements.", "Against denser k-meshes, in one or two doped cells, the semilocal permittivities, stiffnesses and e33 moved by 0.2% at most, and the shears' e by under 2%, but the one k-point splits tetragonal HfO2's two equal principal values by up to 6%.", "In 16 polar cells VASP, along our DFT code's patterns of shifts, differed on average by 2.9% in the ions' part of ε33, 3.7% in e33 and 0.6% in C33.", "In 3 doped hafnias, the standard deviation between two or three quasi-random arrangements was 0 to 2% in the monoclinic phase's mean static permittivity, 1 to 5% in the polar one's, 18 to 39% in the tetragonal one's and 7 to 43% in e33.", "In 5 doped zirconias, the standard deviation between two or three quasi-random arrangements was 0 to 1% in the monoclinic phase's mean static permittivity, 1 to 10% in the polar one's, 2 to 7% in the tetragonal one's and 3 to 32% in e33."], "phases": {"polar orthorhombic (Pca2₁)": {"mean_static_permittivity": {"r²SCAN+rVV10": 25.0, "r²SCAN": 25.8, "PBEsol": 26.2, "LDA": 24.5, "HSE06": 24.7}, "static_permittivity_11_22_33": {"r²SCAN+rVV10": [21.6, 26.2, 27.1], "r²SCAN": [22.1, 27.2, 28.0], "PBEsol": [22.8, 28.1, 27.8], "LDA": [21.4, 26.1, 25.9], "HSE06": [21.2, 26.0, 26.8]}, "mean_optical_permittivity": {"r²SCAN+rVV10": 5.13, "r²SCAN": 5.11, "PBEsol": 5.6, "LDA": 5.58, "HSE06": 4.75}, "e33_C_per_m2": {"r²SCAN+rVV10": -1.45, "r²SCAN": -1.27, "PBEsol": -1.37, "LDA": -1.58, "HSE06": -1.2}, "e31_C_per_m2": {"r²SCAN+rVV10": -1.55, "r²SCAN": -1.8, "PBEsol": -1.43, "LDA": -1.09, "HSE06": -1.86}, "e32_C_per_m2": {"r²SCAN+rVV10": -1.83, "r²SCAN": -1.82, "PBEsol": -1.72, "LDA": -1.64, "HSE06": -1.72}, "e15_C_per_m2": {"r²SCAN+rVV10": -0.24, "r²SCAN": -0.29, "PBEsol": -0.24, "LDA": -0.17, "HSE06": -0.3}, "e24_C_per_m2": {"r²SCAN+rVV10": 0.68, "r²SCAN": 0.69, "PBEsol": 0.72, "LDA": 0.72, "HSE06": 0.6}, "d33_pm_per_V": {"r²SCAN+rVV10": -2.1, "r²SCAN": -1.3, "PBEsol": -2.0, "LDA": -2.9, "HSE06": -1.1}, "d31_pm_per_V": {"r²SCAN+rVV10": -2.2, "r²SCAN": -3.5, "PBEsol": -2.0, "LDA": -0.6, "HSE06": -3.9}, "d32_pm_per_V": {"r²SCAN+rVV10": -3.2, "r²SCAN": -3.0, "PBEsol": -3.1, "LDA": -3.0, "HSE06": -2.6}, "d15_pm_per_V": {"r²SCAN+rVV10": -2.7, "r²SCAN": -3.4, "PBEsol": -2.9, "LDA": -1.8, "HSE06": -3.6}, "d24_pm_per_V": {"r²SCAN+rVV10": 8.0, "r²SCAN": 8.2, "PBEsol": 9.1, "LDA": 8.6, "HSE06": 6.9}, "d33f_pm_per_V": {"r²SCAN+rVV10": -3.81, "r²SCAN": -3.3, "PBEsol": -3.71, "LDA": -4.17, "HSE06": -3.0}, "C11_C22_C33_GPa": {"r²SCAN+rVV10": [380, 386, 380], "r²SCAN": [359, 386, 384], "PBEsol": [369, 374, 368], "LDA": [404, 392, 379], "HSE06": [359, 402, 400]}, "C23_C13_C12_GPa": {"r²SCAN+rVV10": [128, 113, 147], "r²SCAN": [128, 106, 137], "PBEsol": [127, 115, 147], "LDA": [135, 130, 166], "HSE06": [132, 104, 137]}, "C44_C55_C66_GPa": {"r²SCAN+rVV10": [85, 89, 123], "r²SCAN": [84, 83, 118], "PBEsol": [80, 84, 117], "LDA": [84, 92, 127], "HSE06": [87, 83, 119]}, "Hill_bulk_and_shear_moduli_GPa": {"r²SCAN+rVV10": [213, 108], "r²SCAN": [208, 105], "PBEsol": [210, 102], "LDA": [226, 109], "HSE06": [211, 108]}, "gap_eV": {"r²SCAN+rVV10": 3.99, "r²SCAN": 4.0, "PBEsol": 3.5, "LDA": 3.48, "HSE06": 4.98}, "lattice_constants_A": {"r²SCAN+rVV10": [5.267, 5.061, 5.09], "r²SCAN": [5.282, 5.072, 5.103], "PBEsol": [5.252, 5.051, 5.077], "LDA": [5.21, 5.017, 5.038], "HSE06": [5.264, 5.058, 5.089]}, "what_explains_them_in_r²SCAN+rVV10": {"volume_per_cation_site_A3": 33.92, "density_g_per_cm3": 6.006, "by_element": {"Zr": {"coordination": 6.8, "bond_A": 2.147, "bader_charge_e": 2.68, "mean_born_charge_e": 5.36, "shift_against_O_pm_per_MV_per_cm": 0.89, "shift_against_O_pm_per_percent_of_strain": -1.11}, "O": {"coordination": 3.4, "bond_A": 2.145, "bader_charge_e": -1.35, "mean_born_charge_e": -2.7}, "N": {"coordination": 3.9, "bond_A": 2.14, "bader_charge_e": -1.69, "mean_born_charge_e": -3.36, "shift_against_O_pm_per_MV_per_cm": 0.52, "shift_against_O_pm_per_percent_of_strain": -0.89}, "H": {"coordination": 2.9, "bond_A": 2.182, "bader_charge_e": -0.64, "mean_born_charge_e": -0.98, "shift_against_O_pm_per_MV_per_cm": -1.06, "shift_against_O_pm_per_percent_of_strain": 0.14}}, "largest_shear_stress_that_the_held_shape_leaves_GPa": 0.3, "anions'_mean_polar_shift_A": 0.286, "vacancies'_and_guest_anions'_sites": [{"what": "N", "bonded_sites": ["Zr", "Zr", "Zr", "Zr"]}, {"what": "H", "bonded_sites": ["Zr", "Zr", "Zr"]}], "effective_polar_frequency_per_cm": 312, "ions'_part_of_the_permittivity_33": {"linear": 22.1, "between fields of ±1 MV/cm": 22.1}, "with_the_ions_clamped": {"e33_C_per_m2": 0.65, "C33_GPa": 423}, "ions'_part_of_e33_C_per_m2": {"linear": -2.1, "between strains of ±0.5%": -2.1}}}, "tetragonal (P4₂/nmc)": {"mean_static_permittivity": {"r²SCAN+rVV10": 47.0, "r²SCAN": 54.9, "PBEsol": 49.9, "LDA": 39.4, "HSE06": 50.6}, "static_permittivity's_principal_values": {"r²SCAN+rVV10": [18.9, 59.2, 63.1], "r²SCAN": [18.7, 69.7, 76.2], "PBEsol": [20.3, 62.7, 66.7], "LDA": [21.0, 47.7, 49.6], "HSE06": [18.9, 63.7, 69.2]}, "mean_optical_permittivity": {"r²SCAN+rVV10": 5.18, "r²SCAN": 5.15, "PBEsol": 5.68, "LDA": 5.69, "HSE06": 4.81}, "Hill_bulk_and_shear_moduli_GPa": {"r²SCAN+rVV10": [193, 77]}, "gap_eV": {"r²SCAN+rVV10": 4.07, "r²SCAN": 4.09, "PBEsol": 3.55, "LDA": 3.46, "HSE06": 5.12}, "lattice_constants_A": {"r²SCAN+rVV10": [5.197, 5.081, 5.083], "r²SCAN": [5.223, 5.092, 5.094], "PBEsol": [5.173, 5.068, 5.07], "LDA": [5.107, 5.03, 5.032], "HSE06": [5.197, 5.074, 5.076]}, "share_of_Hf_and_Zr_with_eight_bonds_of_those_that_vacancies_allow": {"r²SCAN+rVV10": 1.0, "r²SCAN": 1.0, "PBEsol": 1.0, "LDA": 1.0, "HSE06": 1.0}, "what_explains_them_in_r²SCAN+rVV10": {"volume_per_cation_site_A3": 33.55, "density_g_per_cm3": 6.073, "by_element": {"Zr": {"coordination": 6.7, "bond_A": 2.156, "bader_charge_e": 2.69, "mean_born_charge_e": 5.44, "shift_against_O_pm_per_MV_per_cm": 2.28}, "O": {"coordination": 3.4, "bond_A": 2.157, "bader_charge_e": -1.35, "mean_born_charge_e": -2.74}, "H": {"coordination": 2.7, "bond_A": 2.135, "bader_charge_e": -0.62, "mean_born_charge_e": -0.97, "shift_against_O_pm_per_MV_per_cm": -0.98}, "N": {"coordination": 3.7, "bond_A": 2.136, "bader_charge_e": -1.7, "mean_born_charge_e": -3.41, "shift_against_O_pm_per_MV_per_cm": 0.95}}, "largest_shear_stress_that_the_held_shape_leaves_GPa": 0.2, "anions'_mean_tetragonal_shift_along_a_b_c_A": [0.26, 0.0, 0.0], "vacancies'_and_guest_anions'_sites": [{"what": "H", "bonded_sites": ["Zr", "Zr", "Zr", "Zr"]}, {"what": "N", "bonded_sites": ["Zr", "Zr", "Zr", "Zr"]}], "effective_polar_frequency_per_cm": 217, "ions'_part_of_the_permittivity_33": {"linear": 57.7, "between fields of ±1 MV/cm": 57.6}}}, "monoclinic (P2₁/c)": {"mean_static_permittivity": {"r²SCAN+rVV10": 19.6, "r²SCAN": 20.0, "PBEsol": 20.5, "LDA": 19.3, "HSE06": 19.2}, "static_permittivity's_principal_values": {"r²SCAN+rVV10": [16.3, 20.7, 21.9], "r²SCAN": [16.8, 20.9, 22.2], "PBEsol": [17.1, 21.4, 22.9], "LDA": [16.1, 20.2, 21.7], "HSE06": [16.4, 19.9, 21.2]}, "mean_optical_permittivity": {"r²SCAN+rVV10": 4.95, "r²SCAN": 4.91, "PBEsol": 5.37, "LDA": 5.36, "HSE06": 4.57}, "Hill_bulk_and_shear_moduli_GPa": {"r²SCAN+rVV10": [182, 93]}, "gap_eV": {"r²SCAN+rVV10": 3.96, "r²SCAN": 4.0, "PBEsol": 3.46, "LDA": 3.41, "HSE06": 4.98}, "lattice_constants_A": {"r²SCAN+rVV10": [5.303, 5.136, 5.223], "r²SCAN": [5.336, 5.159, 5.217], "PBEsol": [5.301, 5.134, 5.204], "LDA": [5.251, 5.093, 5.173], "HSE06": [5.322, 5.153, 5.194]}, "what_explains_them_in_r²SCAN+rVV10": {"angles_deg": [90.0, 90.0, 99.3], "volume_per_cation_site_A3": 35.09, "density_g_per_cm3": 5.805, "by_element": {"Zr": {"coordination": 6.7, "bond_A": 2.142, "bader_charge_e": 2.67, "mean_born_charge_e": 5.28, "shift_against_O_pm_per_MV_per_cm": 0.56}, "O": {"coordination": 3.4, "bond_A": 2.143, "bader_charge_e": -1.34, "mean_born_charge_e": -2.66}, "H": {"coordination": 2.9, "bond_A": 2.15, "bader_charge_e": -0.62, "mean_born_charge_e": -0.91, "shift_against_O_pm_per_MV_per_cm": -0.08}, "N": {"coordination": 4.0, "bond_A": 2.151, "bader_charge_e": -1.71, "mean_born_charge_e": -3.31, "shift_against_O_pm_per_MV_per_cm": 0.05}}, "vacancies'_and_guest_anions'_sites": [{"what": "H", "bonded_sites": ["Zr", "Zr", "Zr"]}, {"what": "N", "bonded_sites": ["Zr", "Zr", "Zr", "Zr"]}], "effective_polar_frequency_per_cm": 355, "ions'_part_of_the_permittivity_33": {"linear": 15.6, "between fields of ±1 MV/cm": 15.6}}}}, "changes": {"from": "ZrO2, stress-free", "the polar phase's mean static permittivity": {"r²SCAN+rVV10": 0.0, "r²SCAN": 0.0, "PBEsol": -0.2, "LDA": 0.0, "HSE06": -0.1, "methods_agree_on_the_sign": "too close to tell"}, "the polar phase's e33, in C/m²": {"r²SCAN+rVV10": 0.21, "r²SCAN": 0.21, "PBEsol": 0.19, "LDA": 0.2, "HSE06": 0.21, "methods_agree_on_the_sign": "yes"}, "the polar phase's d33 with its plane clamped, in pm/V": {"r²SCAN+rVV10": 0.62, "r²SCAN": 0.6, "PBEsol": 0.58, "LDA": 0.59, "HSE06": 0.56, "methods_agree_on_the_sign": "yes"}, "the tetragonal phase's mean static permittivity": {"r²SCAN+rVV10": -1.7, "r²SCAN": -1.9, "PBEsol": -1.6, "LDA": -0.8, "HSE06": -1.7, "methods_agree_on_the_sign": "yes"}, "the monoclinic phase's mean static permittivity": {"r²SCAN+rVV10": -0.2, "r²SCAN": -0.1, "PBEsol": -0.1, "LDA": -0.2, "HSE06": 0.0, "methods_agree_on_the_sign": "too close to tell"}}, "r²SCAN+rVV10_structure_of_the_polar_phase": {"cell_A": [[10.535, 0.0, 0.0], [0.0, 10.123, 0.0], [0.0, 0.0, 10.179]], "fractional_positions": {"Zr": "0.9852 0.9918 0.0001; 0.9833 0.9915 0.5018; 0.0156 0.7585 0.7508; 0.0158 0.7591 0.2510; 0.9837 0.4921 0.0005; 0.9846 0.4921 0.4996; 0.0165 0.2565 0.7514; 0.0152 0.2590 0.2501; 0.7622 0.9862 0.7538; 0.7661 0.9921 0.2528; 0.7341 0.7661 0.0051; 0.7344 0.7579 0.5000; 0.7695 0.4828 0.7480; 0.7646 0.4921 0.2481; 0.7341 0.2564 0.0002; 0.7343 0.2563 0.4982; 0.4889 0.9872 0.9952; 0.4843 0.9929 0.4988; 0.5111 0.7637 0.7479; 0.5145 0.7591 0.2505; 0.4855 0.4927 0.0006; 0.4855 0.4915 0.5001; 0.5161 0.2585 0.7500; 0.5147 0.2584 0.2483; 0.2641 0.9932 0.7494; 0.2660 0.9930 0.2482; 0.2345 0.7590 0.0003; 0.2339 0.7591 0.4995; 0.2667 0.4915 0.7505; 0.2654 0.4917 0.2501; 0.2354 0.2587 0.0011; 0.2344 0.2593 0.4998", "O": "0.8695 0.8512 0.8761; 0.8824 0.8549 0.6262; 0.8664 0.8560 0.3757; 0.8836 0.8571 0.1265; 0.9277 0.5903 0.8191; 0.8169 0.5902 0.5728; 0.9329 0.5908 0.3197; 0.8155 0.5884 0.0665; 0.8680 0.3526 0.8738; 0.8839 0.3554 0.6250; 0.8653 0.3570 0.3743; 0.8841 0.3556 0.1240; 0.9330 0.0880 0.8199; 0.8149 0.0889 0.5676; 0.9337 0.0910 0.3206; 0.8163 0.0892 0.0701; 0.6330 0.8941 0.6207; 0.6155 0.8933 0.3749; 0.6337 0.8956 0.1294; 0.5703 0.6567 0.5745; 0.6833 0.6596 0.3205; 0.5694 0.6583 0.0718; 0.6196 0.3988 0.8728; 0.6352 0.3921 0.6229; 0.6150 0.3941 0.3729; 0.6340 0.3923 0.1235; 0.6835 0.1610 0.8184; 0.5649 0.1609 0.5681; 0.6830 0.1603 0.3182; 0.5659 0.1599 0.0669; 0.3617 0.8576 0.8725; 0.3827 0.8582 0.6231; 0.3653 0.8564 0.3733; 0.3849 0.8551 0.1225; 0.4374 0.5918 0.8220; 0.3180 0.5923 0.5714; 0.4331 0.5910 0.3214; 0.3172 0.5908 0.0702; 0.3676 0.3563 0.8746; 0.3846 0.3570 0.6244; 0.3654 0.3564 0.3743; 0.3839 0.3571 0.1246; 0.4335 0.0903 0.8160; 0.3150 0.0907 0.5679; 0.4339 0.0903 0.3187; 0.3157 0.0905 0.0688; 0.1158 0.8944 0.8744; 0.1328 0.8937 0.6248; 0.1155 0.8949 0.3747; 0.1339 0.8938 0.1246; 0.1824 0.6586 0.8200; 0.0663 0.6600 0.5690; 0.1832 0.6600 0.3198; 0.0661 0.6602 0.0697; 0.1162 0.3949 0.8744; 0.1344 0.3946 0.6248; 0.1155 0.3946 0.3746; 0.1340 0.3944 0.1249; 0.1835 0.1608 0.8202; 0.0660 0.1602 0.5702; 0.1837 0.1609 0.3186; 0.0660 0.1604 0.0693", "N": "0.6186 0.8820 0.8738", "H": "0.6846 0.6535 0.8217"}}, "run_times": ["one phase's search with PET-MAD, and its r²SCAN+rVV10 relaxations in our DFT code, 6 runs (96 atoms): 512 to 1,894 s each on 8 vCPUs (AMD EPYC, Intel Xeon).", "r²SCAN+rVV10 relaxations and responses to fields and strains, for 3 phases, in our DFT code (96 atoms): 2,244 s on 16 vCPUs (AMD EPYC).", "the phases relaxed again in r²SCAN, in our DFT code, with steps from PET-MAD (96 atoms): 212 s on 8 vCPUs (Intel Xeon).", "r²SCAN relaxations and responses to fields and strains, for 3 phases, in our DFT code (96 atoms): 3,042 s on 16 vCPUs (Intel Xeon).", "the phases relaxed again in PBEsol, in our DFT code, with steps from PET-MAD (96 atoms): 157 s on 8 vCPUs (Intel Xeon).", "PBEsol relaxations and responses to fields and strains, for 3 phases, in our DFT code (96 atoms): 1,192 s on 16 vCPUs (Intel Xeon).", "the phases relaxed again in LDA, in our DFT code, with steps from PET-MAD (96 atoms): 130 s on 8 vCPUs (AMD EPYC).", "LDA relaxations and responses to fields and strains, for 3 phases, in our DFT code (96 atoms): 1,034 s on 16 vCPUs (Intel Xeon).", "HSE06 relaxations and responses to fields and strains, for 3 phases, in our DFT code (96 atoms): 342 s on one H100."]}